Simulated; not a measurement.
{"formula": "Zr2O(PO4)2", "space_group": "Cmce", "property": "lattice thermal conductivity", "of": {"temperature_K": 600}, "method": {"name": "the phonons' Boltzmann equation with three-phonon, four-phonon and isotope scattering, and wave-like tunnelling between branches, on forces from r²SCAN", "program": "The DFT code, phono3py 4.13 and FourPhonon 1.3, with our own scripts for the force constants", "known_error": "In our test of r²SCAN near 300 K on 7 crystals with such strongly damped phonons, it was typically a factor of 1.4 from the measured value, and mostly too low."}, "notes": ["The conductivity is a mean over directions, for the perfect lattice as it is at 0 K, whether or not that survives to this temperature.", "The force constants were fitted to the forces in 54 randomly displaced supercells, with Born charges found by perturbation theory with r²SCAN.", "The strongest bonds set the cubic forces' share, which says little of a loosely held atom.", "The carriers' medians are weighted by the heat that each mode carries, and that of the free path needn't be the product of the other two. These medians follow whichever modes still carry the heat, so more scattering can raise them.", "Branches are counted from the lowest at each wavevector.", "The phonons' mesh has 210 wavevectors, and a listed mode's share of the heat is that of all its equivalent wavevectors together. The modes nearest Γ also stand for the longer waves that the mesh misses, so their shares, and those of the lowest frequencies, depend on the mesh. The four-phonon rates are sampled at random, so the lifetime and share of a mode that is scattered mostly that way can be far off.", "Tunnelling between branches is in the conductivity, and is left out of the shares of the heat and of the medians.", "The grains' walls are taken to scatter every phonon. The values by axis within one grain have the bulk crystal's tunnelling.", "An element's sites are numbered in the order in which the structure lists them.", "Wavevectors q are in the reciprocal axes of the conventional cell.", "The remaining notes are on the crystal's structure and ground state.", "The gap in r²SCAN is typically 20 to 30% too narrow, by our tests."], "caution": "Some of these results are doubtful; see the notes after them.", "values": {"conductivity_W_per_m_K": 2.9, "conductivity_by_axis_W_per_m_K": {"a": 3.2, "b": 2.7, "c": 2.8}, "isotopically_pure_conductivity_W_per_m_K": 2.9, "conductivity_in_100_nm_grains_W_per_m_K": 2.5, "conductivity_by_axis_within_one_100_nm_grain_W_per_m_K": {"a": 2.6, "b": 2.4, "c": 2.5}, "frequency_below_which_heat_is_carried_in_100_nm_grains_cm-1": {"50%": 92, "90%": 365}, "percent_of_heat_by_the_lowest_three_branches_in_100_nm_grains": 50, "lattice_thermal_diffusivity_mm2_per_s": 1.1, "isochoric_heat_capacity_MJ_per_m3_K": 2.7, "heat_carriers": {"median_free_path_nm": 11, "median_speed_km_per_s": 3.4, "median_lifetime_ps": 2.1, "percent_of_heat_capacity_that_carries_half_the_heat": 0.77}, "frequency_below_which_heat_is_carried_cm-1": {"50%": 80, "90%": 292}, "percent_of_heat_by_frequency_cm-1": {"0 to 100": 64, "100 to 200": 19, "200 to 300": 7, "300 to 400": 2, "400 to 500": 0, "500 to 600": 1, "600 to 700": 0, "700 to 800": 1, "over 800": 5}, "percent_of_heat_by_branch": {"1": 28, "2": 27, "3": 3, "4": 4, "5": 2, "6": 4, "7 to 78": 33}, "modes_that_carry_the_most_heat": [{"branch": 1, "at": "q = (1/7, 0, 0)", "equivalent_wavevectors": 2, "frequency_cm-1": 23, "speed_km_per_s": 3.2, "lifetime_ps": 57, "percent_of_heat": 4.8}, {"branch": 2, "at": "q = (1/7, 0, 0)", "equivalent_wavevectors": 2, "frequency_cm-1": 28, "speed_km_per_s": 3.9, "lifetime_ps": 28, "percent_of_heat": 3.6}, {"branch": 1, "at": "q = (1/7, 1/5, 0)", "equivalent_wavevectors": 4, "frequency_cm-1": 41, "speed_km_per_s": 3.8, "lifetime_ps": 13, "percent_of_heat": 3.1}, {"branch": 2, "at": "q = (0, 0, 1/3)", "equivalent_wavevectors": 2, "frequency_cm-1": 37, "speed_km_per_s": 3.6, "lifetime_ps": 17, "percent_of_heat": 3.0}, {"branch": 2, "at": "q = (0, 1/5, 0)", "equivalent_wavevectors": 2, "frequency_cm-1": 30, "speed_km_per_s": 3.6, "lifetime_ps": 21, "percent_of_heat": 2.7}, {"branch": 2, "at": "q = (0, 1/5, 1/3)", "equivalent_wavevectors": 4, "frequency_cm-1": 53, "speed_km_per_s": 4.0, "lifetime_ps": 8.6, "percent_of_heat": 2.6}, {"branch": 7, "at": "q = (1/7, 1/5, 1/3)", "equivalent_wavevectors": 8, "frequency_cm-1": 108, "speed_km_per_s": 6.9, "lifetime_ps": 1.7, "percent_of_heat": 2.6}, {"branch": 1, "at": "q = (0, 1/5, 0)", "equivalent_wavevectors": 2, "frequency_cm-1": 24, "speed_km_per_s": 2.9, "lifetime_ps": 28, "percent_of_heat": 2.3}], "heat_capacity_weighted_anharmonic_linewidth_percent_of_frequency": 4.6, "cubic_forces_at_classical_thermal_displacements_percent_of_harmonic": 18, "four_phonon_percent_of_heat_carrying_phonons_scattering": 29, "tunnelling_percent_of_conductivity": 28}, "structure": {"cell": {"a": 6.666, "b": 8.704, "c": 11.925}, "sites": [["Zr", "8f", 0, 0.2057, 0.0627], ["P", "8f", 0, 0.1068, 0.3533], ["O", "4a", 0, 0, 0], ["O", "8f", 0, 0.0632, 0.6228], ["O", "8f", 0, 0.1383, 0.229], ["O", "16g", 0.1754, 0.1904, 0.415]], "relaxed_in": "r²SCAN", "starting_structure": "a measured one from the Crystallography Open Database"}, "ground_state": {"method": "r²SCAN", "program": "dft", "energy_above_hull_meV_per_atom": 0, "magnetic_order": "none"}, "notes_on_the_results": {"notes": ["The conductivity would be 40% higher without four-phonon scattering, and unchanged in the relaxation-time approximation.", "Our own correction for the longest sound waves, which phono3py's mesh samples poorly, gives 11% of the conductivity.", "Tunnelling isn't calculated again for the mean values without four-phonon scattering, with one isotope of each element and in grains, but is held at 0.80 W/(m K).", "By the fitted force constants, the lowest optical mode at Γ is 55 cm⁻¹, with 78% of its kinetic energy on O (42% on O2 and 31% on O4) and 13% on Zr; and the lowest mode of the waves that double the cell, at q = (0, 0, 1/2), is 48 cm⁻¹, moving the atoms mostly along a, with 49% of its kinetic energy on O (27% on O2 and 19% on O4), 35% on Zr and 16% on P.", "At 600 K its phonons are strongly damped. Heat then also shifts their frequencies, which is left out, and can change the value by a third or more.", "A separate calculation of its harmonic spectrum, by frozen waves, found no imaginary mode at its own wavevectors."]}, "run_times": {"this_property": ["Drawing of randomly displaced supercells: 2 s on 4 vCPUs (Intel Xeon).", "r²SCAN single point, 54 runs: from 7 s (78 atoms, 4 k-points) to 38 s (130 atoms, 2×2×2 k-mesh) on 16 vCPUs, summing to 13 min.", "r²SCAN single point, 4 runs (78 atoms, 2 k-points): 19 to 23 s each on 4 vCPUs (AMD EPYC), summing to 86 s.", "r²SCAN DFPT permittivity and Born charges with their ground state (26 atoms, 30 k-points, further k-points of its own for the field's response): 29 s on 16 vCPUs (AMD EPYC).", "phono3py and FourPhonon, phonon Boltzmann transport with three-phonon scattering and randomly sampled four-phonon processes, after a fit of force constants to given forces (26 atoms, 210 three-phonon q-points): 3.7 min on 16 vCPUs (AMD EPYC).", "Together these used 4.7 vCPU-hours."]}}